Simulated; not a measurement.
{"formula": "K2Mn3V2O8(CO3)", "space_group": "P6_3/m", "property": "magnetic ground state among collinear orders", "method": {"name": "r²SCAN+U (U = 1.7 eV on Mn and 1 eV on V)", "program": "dft", "known_error": "On oxides and halides with a U in our tests, it told rightly whether a magnet has a net moment or is an antiferromagnet in 158 of 184, missed measured ordered moments by 0.3 μB on average, and gave an order to 10 of 11 that really have none. Its competing phases and elements may have used any of our builds. Put on one zero, their energies agreed within 0.13 meV per atom in nine of ten, but about one magnetic run in fifty ended in another state."}, "notes": ["The moments are spins alone, and a site's is that within a sphere whose radius is about 0.4 of its atom's shortest bond.", "A label such as Mn1 counts that element's sites, in the structure's order.", "In our tests on oxides of divalent Mn or Ni, the gap in r²SCAN with a U was mostly too narrow, by up to 1.8 eV."], "caution": "Some of these results are doubtful; see the notes after them.", "structure": {"cell": {"a": 5.187, "c": 22.362}, "sites": [["K", "4f", "1/3", "2/3", 0.6583], ["Mn", "2a", 0, 0, 0.25], ["Mn", "4f", "1/3", "2/3", 0.004], ["V", "4e", 0, 0, 0.08], ["C", "2c", "1/3", "2/3", 0.25], ["O", "4e", 0, 0, 0.1556], ["O", "6h", 0.0667, 0.4427, 0.25], ["O", "12i", 0.0101, 0.6893, 0.5548]], "relaxed_in": "r²SCAN+U (U = 1.7 eV on Mn and 1 eV on V)", "starting_structure": "a measured one from the Crystallography Open Database"}, "values": {"magnetic_order": "antiferromagnetic", "kind_of_order_is_decided_in_this_method": false, "net_moment_μB_per_formula_unit": 0.0, "site_moments_μB": {"Mn1": [4.17, -4.17], "Mn2": [4.16, -4.16], "V": [0.04, -0.04]}, "list_of_orders": [{"order": "the ground state's order (spins opposed in all of the Mn2–Mn2 pairs at 3.01 Å and none of the Mn1–Mn2 pairs at 6.25 Å)", "energy_meV_per_magnetic_atom": -39}, {"order": "spins opposed in all of the Mn2–Mn2 pairs at 3.01 Å and half of the Mn1–Mn2 pairs at 6.25 Å", "energy_meV_per_magnetic_atom": -39}, {"order": "spins opposed in all of the Mn2–Mn2 pairs at 3.01 Å and all of the Mn1–Mn2 pairs at 6.25 Å", "energy_meV_per_magnetic_atom": -39}, {"order": "parallel spins", "energy_meV_per_magnetic_atom": 0}]}, "ground_state": {"method": "r²SCAN+U", "program": "dft", "energy_above_hull_meV_per_atom": 0}, "notes_on_the_results": {"notes": ["By their coarse meshes of k-points, the list's energies can be several meV off.", "The magnetic order is undecided, since the lowest states are too close to rank with confidence. One of them has a net moment of 5.0 μB per formula unit, and the values are for another. Spins are opposed in all of the Mn2–Mn2 pairs at 3.00 Å.", "This is the lowest state found from 14 collinear starts. The list's distances and energies, per Mn, are from rougher runs with fewer k-points, on the structure relaxed from parallel spins. With the two compared states relaxed and with the full k-points, this state lies 40 meV per Mn below parallel spins. The gap depends on the order: in r²SCAN+U and on the same k-points, another state, with a net moment of 5.0 μB per formula unit, has a gap that is 0.06 eV narrower. The list leaves out further states, from −29 up."]}}